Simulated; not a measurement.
{"formula": "Sr5P4", "space_group": "Cmce", "property": "refractive index and optical absorption", "method": {"name": "r²SCAN+rVV10 by independent particles, moved to HSE06's gap, without excitons, local fields, phonons or spin–orbit coupling", "program": "dft", "known_error": "In our tests on 54 crystals with direct gaps over 1.2 eV, it missed the refractive index measured below the gap by 3% on average, while Abbe numbers were about a quarter too high, and absorption near the edge was often only half the measured."}, "notes": ["Local fields, which are strong in a molecule or a molecular ion, would lower the index most along its bonds, and can halve the birefringence.", "The onsets share the error of HSE06's gap. In our tests on 150 semiconductors to which it gave 1 to 4 eV, HSE06 missed the measured gap by 0.3 eV on average, and was up to about 1 eV too narrow in ionic ones.", "Coordinates of k are in the reciprocal axes of the conventional cell."], "caution": "Some of these results are doubtful; see the notes after them.", "structure": {"cell": {"a": 15.729, "b": 7.918, "c": 7.963}, "sites": [["Sr", "4a", 0, 0, 0], ["Sr", "16g", 0.147, 0.1686, 0.3365], ["P", "8d", 0.1963, 0, 0], ["P", "8f", 0, 0.103, 0.6025]], "relaxed_in": "r²SCAN+rVV10", "starting_structure": "a guess, made by putting other elements into another crystal's structure, and relaxing or resizing it with learned potentials"}, "values": {"refractive_index_at_long_wavelengths": 2.7, "electronic_permittivity": 7.27, "refractive_index_at_589_nm": 3.15, "refractive_index_at_589_nm_by_polarisation": {"along a": 3.09, "along b": 3.14, "along c": 3.22}, "birefringence_at_long_wavelengths": 0.035, "birefringence_at_589_nm": 0.132, "abbe_number": null, "onset_of_direct_absorption_at_1_per_μm_eV": 1.96, "onset_above_band_gap_eV": 0.47, "onset_of_direct_absorption_at_10_per_μm_eV": 2.81, "direct_absorption_at_589_nm_per_μm": 2.7, "efficiency_of_an_ideal_solar_cell_0.5_μm_thick_by_direct_absorption_percent": 17.3}, "ground_state": {"method": "r²SCAN+rVV10", "program": "dft", "energy_above_hull_meV_per_atom": 0, "magnetic_order": "none"}, "notes_on_the_results": {"notes": ["Every transition is moved up by 0.47 eV, which makes the least direct gap 1.85 eV, as in HSE06. The band gap in HSE06 is 1.49 eV, and without phonons nothing is absorbed between the two.", "The transition across r²SCAN+rVV10's least direct gap, at a point near k = (0, 0.23, 0.18), is forbidden or nearly so: its Kane energy 2|p|²/m is under 0.01 eV. The first transition at that point whose mean Kane energy is 1 eV or more lies 1.14 eV higher.", "The polarisations' onsets lie close together: their spread, from where one reaches 1 per μm to where all do, is 0.06 eV.", "Up to 9 eV, the mean ε₂, smoothed, has peaks of 8.7 at 3.5 eV and 13 at 4.5 eV.", "Light of 589 nm lies above the direct gap, so the index there is the real part of a complex one, which we haven't tested and which can change fast with the wavelength. The mean index rises by 0.2894 from 656 to 486 nm, for an Abbe number of 7.4, which doesn't count, since the crystal absorbs at or near those wavelengths.", "Sunlight (AM1.5G) offers 29.3 mA/cm² above the band gap of 1.49 eV, of which a film 500 nm thick on a mirror, with no reflection at its front, absorbs 16.0 by direct transitions. With only the radiative loss of a perfect absorber with that gap, a film's efficiency would be 17.3%. With so indirect a gap a real film also absorbs with a phonon's help, as silicon does, and could be far more efficient.", "The remaining notes are on the crystal's structure and ground state.", "At its size, the gap in r²SCAN+rVV10 is typically 20 to 40% too narrow, by our tests, and can be under half the real one."]}, "run_times": {"this_property": ["HSE06 single point with band energies (18 atoms, 36 k-points, bands at 5 k-points): 30 s on 32 vCPUs (AMD EPYC).", "r²SCAN+rVV10 single point with independent-particle optics, 2 runs (18 atoms, 36 k-points): 52 s (1 k-point for the optics, 78 empty bands) and 9.2 min (139 empty bands) on 4 vCPUs (AMD EPYC).", "Together these used 56 vCPU-minutes."]}}